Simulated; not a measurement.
{"formula": "LuPd2In", "space_group": "Fm-3m", "property": "plasma frequency and Fermi velocity", "method": {"name": "r²SCAN", "program": "The DFT code and BoltzTraP2 26.3.1", "known_error": "In our tests on 28 metals, its plasma frequencies missed the measured ones by 13% in the median and were mostly too high, most of all in the magnets Fe and FeSn, at 1.7 and 2.6 times the measured."}, "notes": ["BoltzTraP2 interpolated the bands from 104 irreducible k-points. The sums over the Fermi surface are at 300 K, without spin–orbit coupling. The plasma frequency is Drude's, unscreened. All electrons are taken to have one mean free path λ, which isn't calculated. Correlations that make electrons heavier are left out."], "caution": "The crystal's structure or ground state is in some doubt; see the notes after the results.", "values": {"plasma_frequency_eV": 6.35, "rms_fermi_velocity_1e5_m_per_s": 8.08, "resistivity_times_mean_free_path_1e-16_ohm_m2": 10.1}, "structure": {"cell": {"a": 6.663}, "sites": [["Lu", "4a", 0, 0, 0], ["Pd", "8c", 0.25, 0.25, 0.25], ["In", "4b", 0.5, 0.5, 0.5]], "relaxed_in": "r²SCAN", "starting_structure": "a calculated one from the Materials Project"}, "ground_state": {"method": "r²SCAN", "program": "dft", "energy_above_hull_meV_per_atom": 0, "magnetic_order": "none"}, "notes_on_the_results": {"notes": ["The remaining notes are on the crystal's structure and ground state.", "Learned potentials relaxed some other structures of this formula and put them higher, and DFT didn't calculate them, so one may still be lower."]}, "run_times": {"this_property": ["r²SCAN single point with band energies, 3 runs (4 atoms, 9×9×9 k-mesh): from 7 s (bands at 45 k-points) to 14 s (bands at 320 k-points) on 4 vCPUs (AMD EPYC), summing to 30 s.", "BoltzTraP2, band interpolation and Boltzmann transport, 2 runs (4 atoms, 4 bands): 11 s (45 irreducible k-points) and 11 s (104 irreducible k-points) on 4 vCPUs (Intel Xeon).", "Together these used 3.5 vCPU-minutes."]}}